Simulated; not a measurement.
{"formula": "Y2MgRuC", "space_group": "P4/mmm", "property": "electric field gradients and quadrupole couplings", "method": {"name": "r²SCAN", "program": "dft", "known_error": "In our tests on 74 crystals, 83 quadrupole couplings of various elements lay typically 10% from the measured ones, and within 25% four times in five, though small ones can be far off."}, "notes": ["The gradients are for atoms at rest. Vzz is the tensor's principal value of largest size. A coupling is the size of eQVzz/h, for the isotope's tabulated quadrupole moment Q (Stone, IAEA, INDC(NDS)-0833, 2021)."], "caution": "Some of these results are doubtful; see the notes after them.", "structure": {"cell": {"a": 5.031, "c": 3.924}, "sites": [["Y", "2e", 0, 0.5, 0.5], ["Mg", "1a", 0, 0, 0], ["Ru", "1c", 0.5, 0.5, 0], ["C", "1d", 0.5, 0.5, 0.5]], "relaxed_in": "r²SCAN", "starting_structure": "a calculated one from the Alexandria database"}, "values": {"sites": {"Y": {"Vzz_1e21_V_per_m2": -14.6, "asymmetry": 0.71}, "Mg": {"Vzz_1e21_V_per_m2": -1.07, "asymmetry": 0.0, "Vzz_axis": "along c", "isotope": "25Mg", "quadrupole_coupling_size_MHz": 5.15, "highest_NQR_line_MHz": 1.54}, "Ru": {"Vzz_1e21_V_per_m2": -21.9, "asymmetry": 0.0, "isotope": "101Ru", "quadrupole_coupling_size_MHz": 244, "highest_NQR_line_MHz": 73.1}, "C": {"Vzz_1e21_V_per_m2": -3.52, "asymmetry": 0.0}}}, "ground_state": {"method": "r²SCAN", "program": "dft", "energy_above_hull_meV_per_atom": 0, "magnetic_order": "none"}, "notes_on_the_results": {"notes": ["At Y, Ru and C, a coarser mesh of k-points may change the gradient by up to a quarter, or by 0.04 × 10²¹ V/m² where it is small."]}, "run_times": {"this_property": ["r²SCAN single point with electric field gradients, 2 runs (5 atoms): 11 s (1,782 k-points) and 20 s (3,840 k-points) on 4 vCPUs (AMD EPYC)."]}}